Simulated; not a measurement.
{"formula": "Hf5Fe4Pt", "space_group": "P4/mmm", "property": "relaxed structure and formation energy", "method": {"name": "r²SCAN", "program": "dft", "known_error": "On magnetic metals in our tests, it missed measured formation enthalpies by 0.08 eV per atom and volumes by 2% on average. Its competing phases and elements may have used any of our builds. Put on one zero, their energies agreed within 0.13 meV per atom in nine of ten, but about one magnetic run in fifty ended in another state."}, "notes": ["A learned potential took the relaxation's first steps, and DFT finished it. No distortion of lower symmetry was looked for, except any that an order of spins or orbitals brings, so the crystal may be unstable against one.", "The values with spin–orbit coupling rest on a further run, with no atom moved and the spins started along c. All the others leave it out.", "The hull is built from a list of measured and predicted phases of these elements, in the same method. Most of those were relaxed by a learned potential and then loosely by DFT, which in a few left the potential's cell as it was.", "In our tests the cohesive energies of 22 transition metals missed by 0.4 eV per atom on average, and a compound carries its elements' errors in proportion.", "The states at the Fermi level are averaged over about 0.1 eV.", "A label such as Hf1 counts that element's sites, in the structure's order.", "The formation energy is relative to hcp Hf, ferromagnetic bcc Fe and fcc Pt.", "Our list of phases has no other structure of this formula, so none was compared.", "r²SCAN puts the magnetic metals Cr, Fe and Co too low in energy beside many of their compounds, so one that has been made can seem unstable, most of all where that element is among its competing phases. In our tests, the formation energies of CoSb, Co₂P, Zr₂Co, HfCo₂, FeGe, FeSi and Cr₃Si lay about 0.1 to 0.2 eV per atom above measured ones, but those of Pt's alloys with Cr or Fe (CrPt₃, FePt, FePt₃ and Fe₃Pt) lay about as far below.", "r²SCAN can give a metal moments that are too large, or that the real one lacks, and can choose the wrong order."], "caution": "Some of these results are doubtful; see the notes after them.", "structure": {"cell": {"a": 3.179, "c": 15.963}, "sites": [["Hf", "1a", 0, 0, 0], ["Hf", "2g", 0, 0, 0.1952], ["Hf", "2g", 0, 0, 0.3909], ["Fe", "2h", 0.5, 0.5, 0.0989], ["Fe", "2h", 0.5, 0.5, 0.2985], ["Pt", "1d", 0.5, 0.5, 0.5]], "relaxed_in": "r²SCAN", "before_relaxation": {"source": "a calculated one from the Alexandria database", "space_group": "P4/mmm", "cell": {"a": 3.143, "c": 16.254}, "sites": [["Hf", "1a", 0, 0, 0], ["Hf", "2g", 0, 0, 0.1935], ["Hf", "2g", 0, 0, 0.3869], ["Fe", "2h", 0.5, 0.5, 0.0963], ["Fe", "2h", 0.5, 0.5, 0.2912], ["Pt", "1d", 0.5, 0.5, 0.5]]}}, "values": {"formation_energy_eV_per_atom": -0.32, "energy_above_hull_meV_per_atom": 87, "cohesive_energy_eV_per_atom": 5.94, "band_gap_eV": 0.0, "states_at_fermi_level_per_eV_per_atom": 0.44, "unenhanced_sommerfeld_coefficient_mJ_per_K2_per_mol_of_atoms": 1.04, "density_g_per_cm3": 13.5, "volume_Å3_per_atom": 16.13, "magnetic_order": "antiferromagnetic", "kind_of_order_is_decided_in_this_method": true, "net_moment_μB_per_formula_unit": 0.0, "formation_energy_with_spin_orbit_eV_per_atom": -0.328, "band_gap_with_spin_orbit_eV": 0.0, "states_at_fermi_level_with_spin_orbit_per_eV_per_atom": 0.45, "dimensions_of_bonding": 3, "is_polar": false, "nearest_neighbours_Å": {"Hf–Fe": 2.69, "Hf–Pt": 2.84}, "neighbours": {"Hf1": "8 Fe at 2.75 Å and 6 Hf (2 at 3.12 and 4 at 3.18 Å)", "Hf2": "8 Fe (4 at 2.72 and 4 at 2.79 Å) and 6 Hf (2 at 3.12 and 4 at 3.18 Å)", "Hf3": "4 Fe at 2.69 Å, 4 Pt at 2.84 Å and 6 Hf (1 at 3.12, 4 at 3.18 and 1 at 3.48 Å)", "Fe1": "8 Hf (4 at 2.72 and 4 at 2.75 Å) and 6 Fe (1 at 3.16, 4 at 3.18 and 1 at 3.19 Å)", "Fe2": "8 Hf (4 at 2.69 and 4 at 2.79 Å), 5 Fe (4 at 3.18 and 1 at 3.19 Å) and 1 Pt at 3.22 Å", "Pt": "8 Hf at 2.84 Å, 4 Pt at 3.18 Å and 2 Fe at 3.22 Å"}, "lowest_mixture_of_other_formulas": [{"formula": "HfFe2", "space_group": "Fd-3m", "share_of_atoms": 0.6, "formation_energy_eV_per_atom": -0.256, "structure_is_from": "the Materials Project"}, {"formula": "Hf2Pt", "space_group": "Fd-3m", "share_of_atoms": 0.3, "formation_energy_eV_per_atom": -0.846, "structure_is_by_analogy": true}, {"formula": "Hf", "share_of_atoms": 0.1}], "energy_above_that_mixture_meV_per_atom": 87}, "notes_on_the_results": {"notes": ["In its magnetic order, a distortion strains the crystal by up to 0.9%, which is averaged out in the structure that is given."]}, "run_times": {"relaxation_and_ground_state": ["The learned potential PET-OMat, first guess at the structure, which DFT may not use (10 atoms): 7 s on 4 vCPUs (AMD EPYC).", "r²SCAN single point, 14 runs (10 atoms): from 28 s (50 k-points, spin-polarised) to 2.2 min (512 k-points, spin-polarised) on 4 vCPUs, summing to 17 min.", "r²SCAN single point, 26 runs (spin-polarised): from 18 s (20 atoms, 144 k-points, light settings) to 2.4 min (40 atoms, 108 k-points, light settings) on 16 vCPUs, summing to 23 min.", "r²SCAN relaxation, 13 runs (spin-polarised): from 23 s (10 atoms, 288 k-points, 8 steps) to 3.1 min (20 atoms, 144 k-points, 7 steps) on 16 vCPUs, summing to 17 min.", "r²SCAN single point (10 atoms, 288 k-points, spin-polarised, light settings): 2.6 min on 4 vCPUs (Intel Xeon).", "r²SCAN single point with band energies (20 atoms, 256 k-points, bands at 158 k-points, spin-polarised): 2.9 min on 16 vCPUs (Intel Xeon).", "r²SCAN single point with density of states (20 atoms, 72 k-points, 576-point k-mesh for the density of states, spin-polarised): 42 s on 16 vCPUs (AMD EPYC).", "r²SCAN+SOC single point with density of states (20 atoms, 72 k-points, 576-point k-mesh for the density of states): 6.2 min on 16 vCPUs (Intel Xeon).", "Together these used 14 vCPU-hours."]}}